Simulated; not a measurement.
{"formula": "C20H34N4O8Pd", "space_group": "P-1", "property": "refractive index and optical absorption", "method": {"name": "r²SCAN+rVV10 by independent particles, moved to HSE06's gap, without excitons, local fields, phonons or spin–orbit coupling", "program": "dft", "known_error": "In our tests on three crystals of molecules or rare-gas atoms the refractive index was 6 to 9% too high, partly because their relaxed cells are denser than the measured ones."}, "notes": ["If this gap lies between the filled and the empty d levels of Pd, excitations within that shell can absorb light far below it.", "The onsets rest on HSE06's gap, which is too narrow in such crystals, and leave out excitons, which lower a real edge and so take back much of that error, or reverse it. In our two tests, that gap lay 0.3 and 0.4 eV above the measured edge of absorption.", "Coordinates of k are in the reciprocal axes of the conventional cell.", "The remaining notes are on the crystal's structure and ground state.", "In a crystal of molecules, the gap in r²SCAN+rVV10 was typically 35 to 45% narrower than by G₀W₀ in our tests."], "values": {"refractive_index_at_long_wavelengths": 1.65, "electronic_permittivity": 2.74, "refractive_index_at_589_nm": 1.68, "refractive_index_at_589_nm_by_polarisation": {"at 34° from c": 1.61, "at 18° from a": 1.71, "at 57° from c": 1.71}, "birefringence_at_long_wavelengths": 0.099, "birefringence_at_589_nm": 0.108, "abbe_number": 43, "onset_of_direct_absorption_at_1_per_μm_eV": 4.89, "onset_above_band_gap_eV": 0.73, "onset_of_direct_absorption_at_10_per_μm_eV": 4.92, "direct_absorption_at_589_nm_per_μm": 0, "efficiency_of_an_ideal_solar_cell_0.5_μm_thick_by_direct_absorption_percent": 0.0}, "structure": {"cell": {"a": 7.571, "b": 9.322, "c": 9.696, "alpha": 98.15, "beta": 111.08, "gamma": 113.97}, "sites": [["N", "2i", 0.0236, 0.7038, 0.9028], ["N", "2i", 0.4684, 0.2123, 0.4655], ["H", "2i", 0.0405, 0.1931, 0.6468], ["H", "2i", 0.1403, 0.5895, 0.6173], ["H", "2i", 0.1827, 0.4101, 0.7426], ["H", "2i", 0.1962, 0.7916, 0.616], ["H", "2i", 0.205, 0.0685, 0.4953], ["H", "2i", 0.2067, 0.7109, 0.379], ["H", "2i", 0.2152, 0.0182, 0.7476], ["H", "2i", 0.2034, 0.328, 0.4898], ["H", "2i", 0.2512, 0.2584, 0.9287], ["H", "2i", 0.2553, 0.5488, 0.4191], ["H", "2i", 0.35, 0.7175, 0.216], ["H", "2i", 0.4687, 0.1174, 0.9179], ["H", "2i", 0.4631, 0.4447, 0.6563], ["H", "2i", 0.4948, 0.392, 0.9271], ["H", "2i", 0.4907, 0.31, 0.1905], ["H", "2i", 0.4837, 0.1177, 0.1483], ["H", "2i", 0.4717, 0.9325, 0.3161], ["Pd", "1a", 0, 0, 0], ["C", "2i", 0.2041, 0.3033, 0.7097], ["C", "2i", 0.2583, 0.7044, 0.6157], ["C", "2i", 0.2969, 0.6771, 0.4716], ["C", "2i", 0.3098, 0.3261, 0.6007], ["C", "2i", 0.3357, 0.2788, 0.8565], ["C", "2i", 0.3594, 0.1856, 0.5648], ["C", "2i", 0.373, 0.1338, 0.8128], ["C", "2i", 0.3621, 0.1577, 0.3098], ["C", "2i", 0.4935, 0.1671, 0.7144], ["C", "2i", 0.4829, 0.7808, 0.7576], ["O", "2i", 0.1199, 0.6293, 0.8867], ["O", "2i", 0.1462, 0.8654, 0.9809], ["O", "2i", 0.1751, 0.3617, 0.1481], ["O", "2i", 0.1574, 0.0674, 0.236]], "relaxed_in": "r²SCAN+rVV10", "starting_structure": "a measured one from the Crystallography Open Database"}, "ground_state": {"method": "r²SCAN+rVV10", "program": "dft", "energy_above_hull_meV_per_atom": 258, "magnetic_order": "none"}, "notes_on_the_results": {"notes": ["Every transition is moved up by 1.67 eV, which makes the least direct gap 4.18 eV, as in HSE06. The band gap in HSE06 is 4.16 eV, and without phonons nothing is absorbed between the two.", "The transition across r²SCAN+rVV10's least direct gap, at the zone-boundary point k = (0.5, −0.5, 0), is forbidden or nearly so: its Kane energy 2|p|²/m is under 0.01 eV. The first transition at that point whose mean Kane energy is 1 eV or more lies 2.36 eV higher.", "Direct absorption that is under 1 per μm, but can still matter in a thick piece, begins at the least direct gap of 4.18 eV.", "Some polarisation reaches 1 per μm at 4.88 eV, and at 6.19 eV all of them do, a spread of 1.31 eV. The first polarisation lies at 25° from b and the last at 36° from a, 78° apart. In between, the strongest absorption falls back to 0.29 per μm, at 5.41 eV.", "Up to 11 eV, the mean ε₂, smoothed by 0.1 eV, has 6 peaks, of which the lowest in energy and the most prominent are 1.3 at 5.0 eV, 1.8 at 6.6 eV, 2.9 at 7.3 eV and 1.5 at 10.3 eV.", "The remaining notes are on the crystal's structure and ground state.", "Its volume ends 8% smaller than in the measured structure from which it began. The calculation leaves out thermal and zero-point expansion."]}, "run_times": {"this_property": ["HSE06 single point with band energies (67 atoms, 3×3×3 k-mesh, bands at 9 k-points): 56 s on 32 vCPUs (Intel Xeon).", "r²SCAN+rVV10 single point with independent-particle optics (67 atoms, 36 k-points, 250 bands, k·p interpolation between the k-points): 55 s on 16 vCPUs (Intel Xeon).", "r²SCAN+rVV10 single point with independent-particle optics (67 atoms, 36 k-points, 1 k-point for the optics, 94 empty bands): 53 s on 16 vCPUs (Intel Xeon).", "Together these used 59 vCPU-minutes."]}}